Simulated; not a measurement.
{"formula": "Ag2GeS3", "space_group": "P2_1/c", "property": "orbital make-up of the electronic states", "method": {"name": "r²SCAN, with Löwdin's projections of the states", "program": "our DFT code", "known_error": "In our tests on 61 crystals, our DFT code and VASP agreed within 0.05 eV on a centre and 1 point on a share nine times in ten, but another choice of orbitals often changes a share by 10 to 60% of itself, and typically moves a centre by 0.1 eV, or by 0.3 for an early metal's d and 0.7 for a metal's p."}, "notes": ["Our DFT code projects the states on free atoms' orbitals, made orthogonal by Löwdin's method, and our own script averages over energy, so counts and shares are approximate.", "A shell's centre is the mean energy of the middle 80% of its filled states, over all its element's atoms, and its marks are the means around their 10% and 90% points. Its count includes its share of the bonds, so a formally empty shell has one too.", "Energies are from the valence-band top, and states are counted down to −12 eV, or −17 for Ge 4s, Ge 4p and S 3p. A shell may have gaps between its marks, so its centre is a mean and needn't be a level. Weight in a distant band can pull a mark far out, and the centre too.", "The shares of the highest filled and the lowest empty state are means over any states that are degenerate with them. Those within 0.3 eV can differ, since a flatter band nearby can outweigh that state.", "The remaining notes are on the crystal's structure and ground state.", "r²SCAN puts Cu's and Ag's filled d levels too high, so such a compound's gap is typically 0.6 to 1.1 eV too narrow, and can close."], "caution": "Some of these results are doubtful; see the notes after them.", "values": {"filled_shells": {"Ag 4d": {"electrons_per_atom": 9.8, "centre_eV": -3.12, "lower_mark_eV": -4.5, "upper_mark_eV": -1.5}, "Ge 4s": {"electrons_per_atom": 1.2, "centre_eV": -10.39, "lower_mark_eV": -15.1, "upper_mark_eV": -6.4}, "Ge 4p": {"electrons_per_atom": 2.2, "centre_eV": null, "lower_mark_eV": null, "upper_mark_eV": -2.2}, "S 3p": {"electrons_per_atom": 4.7, "centre_eV": -3.06, "lower_mark_eV": -5.9, "upper_mark_eV": -0.6}}, "shares_within_0.3_eV_of_the_valence_band_top_percent": {"S 3p": 66, "Ag 4d": 30, "Ge 4p": 1, "the rest": 3}, "shares_within_0.3_eV_of_the_conduction_band_bottom_percent": {"S 3p": 17, "Ge 4s": 12, "Ag 4d": 2, "Ge 4p": 1, "the rest": 69}, "shares_of_the_highest_filled_state_percent": {"S 3p": 68, "Ag 4d": 30, "the rest": 2}, "shares_of_the_lowest_empty_state_percent": {"Ge 4s": 12, "S 3p": 11, "Ag 4d": 1, "Ge 4p": 1, "the rest": 75}}, "structure": {"cell": {"a": 6.706, "b": 6.72, "c": 13.429, "beta": 118.11}, "sites": [["Ag", "4e", 0.0181, 0.1202, 0.3851], ["Ag", "4e", 0.2638, 0.5262, 0.7518], ["Ge", "4e", 0.3361, 0.6601, 0.4976], ["S", "4e", 0.0454, 0.7429, 0.8408], ["S", "4e", 0.3453, 0.1762, 0.0226], ["S", "4e", 0.3818, 0.6957, 0.1525]], "relaxed_in": "r²SCAN", "starting_structure": "a guess, made by putting other elements into another crystal's structure, and relaxing or resizing it with learned potentials"}, "ground_state": {"method": "r²SCAN", "program": "our DFT code", "energy_above_hull_meV_per_atom": 11, "magnetic_order": "none"}, "notes_on_the_results": {"notes": ["Part of Ge 4p lies far down, among the s bands, which pull its lower mark down to −13.3 eV, and can pull its centre too, which comes out at −6.76 eV, so neither is given as a value.", "The rest of the states lies in shells that aren't named, such as most elements' outer s, or in no orbital, as between the atoms. At the conduction-band bottom it is so large that the named shells are a poor description. Most metals' empty p shells aren't projected on, so their neighbours' counts and shares take in part of that weight.", "The remaining notes are on the crystal's structure and ground state.", "The crystal lies 11 meV per atom above another structure of this formula, one from our own calculations in space group Cc.", "Another structure of this formula, one from the Materials Project in space group Cmc2_1, lies 6 meV per atom below the crystal."]}, "run_times": {"this_property": ["Our DFT code, r²SCAN single point with density of states (24 atoms, 48 k-points, 405-point k-mesh for the density of states): 48 s on 16 vCPUs (AMD EPYC)."]}}